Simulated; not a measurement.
{"property": "formation energy and charge levels of a defect in a 2D semiconductor or insulator", "host": "monolayer HfS₂ (1T)", "formula": "HfS2", "defect": "the atoms of NH₂ on a site of S", "symbol": "NH₂_S", "series": ["Groups on a site of S, in monolayer HfS₂, with what is put in changing", "Monolayers with NH₂ on the site of an anion, with the host changing"], "method": "Plane-wave PAW DFT in our DFT code, on a free-standing monolayer that repeats only in its plane, with no symmetry and no vibrations. r²SCAN+rVV10 made 79 rough relaxations in a cell of 36 sites at one k-point, from different sites, remade bonds, random moves and net spins, and from the lowest neutral shapes among 120 relaxations in a learned potential. The search had no starts from the learned potential PET-MAD. In 3,051 other cases its starts gave a neutral form over 0.1 eV (4% of a typical gap) below the other first starts' in 1.0%, and such a form of another defect in 2.4%. That test covered only neutral states. r²SCAN+rVV10 relaxed the lowest few at each charge in the main cell of 108 sites at Γ, and HSE06, which has no dispersion here, relaxed the lowest few of those, and each charge's shape at the next. r²SCAN+rVV10 also tried HSE06's lowest. rev-vdW-DF2 relaxed only r²SCAN+rVV10's lowest, or failing that HSE06's. Each of these three functionals has its own lattice, which is held. Forces were brought under 0.025 eV/Å. The charges from −2 to +2 were tried. The screened hybrid is a single point on HSE06's structure. It is r²SCAN with a share of exact exchange that follows the sheet's calculated screening, from 10% at short range to 100% at long range. Spin–orbit coupling is only in the values that name it, which are single points with any moment along the normal. Each listed charge's lowest state in the main cell was tested by our DFT code's search for lower electronic states. A charged cell is corrected to a lone defect by our own form of the dielectric-slab correction (after Komsa and others, Phys. Rev. X 4, 031044), with r²SCAN+rVV10's static polarisabilities and the far atoms' potentials.", "lab_check_and_known_error": "This kind missed its lab check for levels, sites and ionisation energies, and passed it for the type of doping. The levels were measured by tunnelling in Mo and W dichalcogenides on substrates, while these sheets are free, and are themselves uncertain by 0.1 to 0.35 eV. With spin–orbit shifts added, HSE06's one-electron levels missed 21 measured depths by 0.30 eV on average (14% of the gap, against a mark of 10%), mostly by being shallower, and ordered 87% of clearly different pairs rightly. Its charge transition levels missed 12 by 0.29 eV (15%), the screened hybrid's by 0.27 (14%), and both ordered only 55% rightly. HSE06 had the measured type of doping in 24 of 26 cases, and the site, shape or spin in 10 of 14, some of them measured on thicker crystals, and two hosts' ionisation energies missed by 3% on average. Before doubtful measurements were set aside those were 25 of 29, 10 of 15 and, for three hosts, 6%. No formation energy was checked against a measurement. In r²SCAN+rVV10, and mostly in Mo and W dichalcogenides, a cell about twice as large moved formation energies and levels by 0.02 eV on average (under 1% of the mean energy or gap), though a shallow carrier's can move by 0.2. In that functional VASP repeated 49 formation energies to 0.02 eV on average (0.7% of their mean size), and 99 levels to under 0.01 eV (0.3% of the gap). In 59 cases from across this kind, a search with three times the starts found an HSE06 state that was over 0.1 eV lower (4% of a typical gap) at 10 of 195 charges, by up to 0.85 eV, though at none in a Mo or W dichalcogenide.", "definitions": "A defect counts as named while its guests stay near their sites and no other atom leaves its own by most of a bond. Other defects of the same atoms, such as swaps, weren't searched in full. Charge transition levels are thermodynamic, between the lowest shapes and spins found at each charge, and include the weakly screened energy of charging a sheet in vacuum. Of the band gaps, only the screened hybrid's and G₀W₀'s have that energy too, so a level just beyond another method's edge (a negative depth) can be inside a free sheet's gap. The screened hybrid's depths can be a few tenths of an eV too large, as its gap is mostly wider than G₀W₀'s and lacks spin–orbit coupling. A substrate or a dielectric would narrow the gap, and make donors and acceptors shallower. A carrier spreads over the cell if its mean weight on the outer half of the atoms is over 60% of that on all. A charge that is only such a carrier isn't counted, and a method that doesn't hold a charge has no value for its levels. A defect that is positive at mid-gap acts as a donor, and one that is negative as an acceptor, while a neutral one may still be a deep trap. There two charges are given where a level lies within 0.1 eV, and a neutral defect's spread carrier counts as given up. The screening length is 2π times the in-plane polarisability. One-electron levels are Kohn–Sham eigenvalues above that method's valence band, aligned by the far atoms with no charge correction. They're among the ten bands on either side of the last filled one, less those that spread over the cell. Without spin or spin–orbit coupling each holds two electrons. HSE06's solid reservoirs have r²SCAN+rVV10's cells, which are scaled to its own minimum unless they hold layers, chains or molecules. In a limit that is rich in one of the host's elements, the monolayer sets the other's, and no further compound is considered. A method in which the monolayer is unstable against its elements has no such limits. Heights count from the bent sheet, and nearest atoms are in Å from the defect's middle, with z along the normal. Moments are Hirshfeld's. A small v is a vacancy.", "notes": ["At the charge +2, r²SCAN+rVV10 didn't hold a further hole at the defect.", "At the charge -2, r²SCAN+rVV10 didn't hold a further electron at the defect.", "In HSE06 the charge -1 is stable over less than 0.15 eV, which is within the method's error."], "host_values": {"lattice_constants_Å": {"HSE06": [3.649], "r²SCAN+rVV10": [3.633], "rev-vdW-DF2": [3.629]}, "bonds_in_HSE06_Å": {"Hf–S": [2.55]}, "band_gap_eV": {"HSE06": 2.18, "screened hybrid": 3.05, "r²SCAN+rVV10": 1.63, "rev-vdW-DF2": 1.22, "r²SCAN+rVV10 with spin–orbit coupling": 1.56, "G₀W₀ from r²SCAN, on HSE06's structure": 3.04}, "valence_band_from_the_vacuum_eV": {"HSE06": -7.06, "screened hybrid": -7.5, "r²SCAN+rVV10": -6.71, "rev-vdW-DF2": -6.52, "r²SCAN+rVV10 with spin–orbit coupling": -6.64}, "static_screening_length_in_r²SCAN+rVV10_Å": 101.8, "carriers_trapped_by_the_perfect_sheet": {"about": "In the same cells and methods, the sheet with no defect was searched for a pair of holes or of electrons that traps itself, from joined atoms and broken bonds, and in HSE06 for a single carrier, from a few distortions. A positive depth means that they are lower trapped than in the band, and a negative one that the state is metastable. No barrier to trapping was calculated, and none of this was checked against a measurement.", "states": [{"carriers": "two holes", "structure_in_HSE06": "Of the host's atoms, these have drawn together: S–S from 3.65 to 2.09 Å. Of the host's atoms, these have drawn apart: Hf–S from 2.55 to 3.66 Å (×2). The sheet bends by 0.2 Å across the cell.", "transition": "(+2/0)", "above_the_valence_band_eV": {"HSE06": -0.27, "screened hybrid": 0.06, "r²SCAN+rVV10": -0.7}}]}, "formation_energy_eV_per_formula_unit": {"HSE06": -5.32, "r²SCAN+rVV10": -5.21, "rev-vdW-DF2": -4.72}}, "formation_energy_when_neutral_eV": {"caution": "Some of these results are doubtful; see the notes after them.", "from N₂ gas, H₂ gas and α-S": {"HSE06": 1.1, "r²SCAN+rVV10": 0.83, "rev-vdW-DF2": 0.72}, "on the two limits": "They are lower bounds, since a guest's own compounds with the host's elements may form first, which can raise them by several eV.", "Hf-rich, with N from N₂ gas and H from H₂ gas": {"HSE06": -1.56, "r²SCAN+rVV10": -1.77, "rev-vdW-DF2": -1.64}, "S-rich, with N from N₂ gas and H from H₂ gas": {"HSE06": 1.1, "r²SCAN+rVV10": 0.83, "rev-vdW-DF2": 0.72}, "notes_on_the_results": {"caution": ["A carrier spreads over the cell, so this value depends on the cell's size. In r²SCAN+rVV10 it moves by +0.10 eV from Γ to the zone's boundary."]}}, "charge_with_the_Fermi_level_at_mid_gap": {"HSE06": "+1", "screened hybrid": "+1", "r²SCAN+rVV10": "+1", "rev-vdW-DF2": "+1"}, "charges_stable_within_the_gap": {"HSE06": [1, 0, -1], "screened hybrid": [1, -1]}, "charge_transition_levels": [{"transition": "(+1/0)", "caution": "Some of these results are doubtful; see the notes after them.", "from_the_vacuum_eV": {"HSE06": -5.13, "screened hybrid": -5.1, "r²SCAN+rVV10": -5.3, "rev-vdW-DF2": -5.51, "r²SCAN+rVV10 with spin–orbit coupling": -5.29}, "above_the_valence_band_eV": {"HSE06": 1.93, "screened hybrid": 2.39, "r²SCAN+rVV10": 1.41, "rev-vdW-DF2": 1.01, "r²SCAN+rVV10 with spin–orbit coupling": 1.35}, "below_the_conduction_band_eV": {"HSE06": 0.26, "screened hybrid": 0.66, "r²SCAN+rVV10": 0.22, "rev-vdW-DF2": 0.21, "r²SCAN+rVV10 with spin–orbit coupling": 0.21}, "notes_on_the_results": {"caution": ["A carrier spreads over the cell, so this is a shallow, band-like level whose depth is mostly set by the cell's size, above all in the screened hybrid. In r²SCAN+rVV10 it moves by +0.06 eV from Γ to the zone's boundary. In the screened hybrid the charge 0 is never the lowest (negative U)."]}}, {"transition": "(0/-1)", "caution": "Some of these results are doubtful; see the notes after them.", "from_the_vacuum_eV": {"HSE06": -4.96, "screened hybrid": -5.14, "r²SCAN+rVV10": -4.94, "rev-vdW-DF2": -4.94, "r²SCAN+rVV10 with spin–orbit coupling": -4.94}, "above_the_valence_band_eV": {"HSE06": 2.09, "screened hybrid": 2.35, "r²SCAN+rVV10": 1.77, "rev-vdW-DF2": 1.58, "r²SCAN+rVV10 with spin–orbit coupling": 1.7}, "below_the_conduction_band_eV": {"HSE06": 0.09, "screened hybrid": 0.7, "r²SCAN+rVV10": -0.15, "rev-vdW-DF2": -0.36, "r²SCAN+rVV10 with spin–orbit coupling": -0.14}, "notes_on_the_results": {"caution": ["A carrier spreads over the cell at one of the two charges, so this value depends on the cell's size. In r²SCAN+rVV10 it moves by -0.06 eV from Γ to the zone's boundary. In HSE06 at the charge -1 the group has parted, so this level includes breaking its bond. At the charge -1 the same atoms were 0.8 eV lower as another defect, in r²SCAN+rVV10's rough search, which isn't counted. In the screened hybrid the charge 0 is never the lowest (negative U)."]}}, {"transition": "(+1/-1)", "caution": "Some of these results are doubtful; see the notes after them.", "from_the_vacuum_eV": {"HSE06": -5.05, "screened hybrid": -5.12, "r²SCAN+rVV10": -5.12, "rev-vdW-DF2": -5.22, "r²SCAN+rVV10 with spin–orbit coupling": -5.11}, "above_the_valence_band_eV": {"HSE06": 2.01, "screened hybrid": 2.37, "r²SCAN+rVV10": 1.59, "rev-vdW-DF2": 1.3, "r²SCAN+rVV10 with spin–orbit coupling": 1.53}, "below_the_conduction_band_eV": {"HSE06": 0.17, "screened hybrid": 0.68, "r²SCAN+rVV10": 0.04, "rev-vdW-DF2": -0.08, "r²SCAN+rVV10 with spin–orbit coupling": 0.04}, "notes_on_the_results": {"caution": ["In HSE06 at the charge -1 the group has parted, so this level includes breaking its bond. At the charge -1 the same atoms were 0.8 eV lower as another defect, in r²SCAN+rVV10's rough search, which isn't counted."]}}], "agreement_of_the_methods": "HSE06, r²SCAN+rVV10 and rev-vdW-DF2 agree on the sign of the formation energy from the elements, and span 0.38 eV, or 35% of the largest. HSE06, screened hybrid, r²SCAN+rVV10 and rev-vdW-DF2 agree on its charge at mid-gap. From the vacuum, the 4 functionals' (+1/0) levels span 0.41 eV, or 19% of HSE06's gap. From the vacuum, the 4 functionals' (0/-1) levels span 0.20 eV, or 9% of HSE06's gap. From the vacuum, the 4 functionals' (+1/-1) levels span 0.17 eV, or 8% of HSE06's gap.", "states": [{"charge": 1, "method": "HSE06", "net_spin_μB": 0, "structure": "One N lies 0.16 Å inwards and 0.45 Å sideways from a site of S, with 2 H at 1.02 Å and 2 Hf at 2.27 Å. From it, that site's other neighbours are 1 Hf at 3.31 Å. One H lies 0.26 Å outwards and 0.49 Å sideways from a site of S, with 1 N at 1.02 Å. One H lies 0.65 Å outwards and 1.05 Å sideways from a site of S, with 1 N at 1.02 Å. The sheet bends by 0.1 Å across the cell.", "Bader_charges_e": ["N -1.43", "H +0.37", "H +0.41"], "one_electron_levels_in_the_gap_eV": {"HSE06": [], "r²SCAN+rVV10 with spin–orbit coupling": []}, "charge_correction_eV": 0.5, "nearest_atoms": ["N -0.10 -0.06 1.18", "H 0.71 0.41 1.59", "H -0.62 -0.36 2.01", "Hf 0.23 -1.94 -0.05", "Hf -1.56 1.17 -0.05", "Hf 2.39 1.38 -0.48", "S -1.57 -2.98 1.39", "S -3.37 0.13 1.39", "S 3.85 0.27 1.23", "S 2.16 3.20 1.23", "S -1.57 -0.91 -1.52", "S 2.04 -0.88 -1.50", "S 0.26 2.21 -1.50", "S -1.48 3.27 1.38", "S 2.09 -2.92 1.38", "Hf -3.40 -1.96 -0.09"]}, {"charge": 0, "method": "HSE06", "net_spin_μB": 1, "structure": "One N lies 0.17 Å inwards and 0.45 Å sideways from a site of S, with 2 H at 1.02 Å and 2 Hf at 2.27 Å. From it, that site's other neighbours are 1 Hf at 3.31 Å. One H lies 0.26 Å outwards and 0.48 Å sideways from a site of S, with 1 N at 1.02 Å. One H lies 0.64 Å outwards and 1.06 Å sideways from a site of S, with 1 N at 1.02 Å.", "Bader_charges_e": ["N -1.43", "H +0.37", "H +0.41"], "electrons_spread_over_the_cell": 1, "one_electron_levels_in_the_gap_eV": {"HSE06": [], "r²SCAN+rVV10 with spin–orbit coupling": []}, "nearest_atoms": ["N -0.09 -0.05 1.18", "H 0.71 0.41 1.59", "H -0.62 -0.36 2.00", "Hf 0.24 -1.93 -0.05", "Hf -1.56 1.18 -0.05", "Hf 2.40 1.39 -0.46", "S -3.36 0.14 1.39", "S -1.56 -2.98 1.39", "S 3.87 0.27 1.25", "S 2.17 3.21 1.25", "S -1.57 -0.90 -1.52", "S 2.06 -0.87 -1.50", "S 0.27 2.22 -1.50", "S -1.48 3.27 1.38", "S 2.09 -2.91 1.38", "Hf -3.40 -1.96 -0.08"], "next_states_found": [{"higher_by_eV": {"HSE06": 0.27}, "net_spin_μB": 1, "structure": "One N lies 0.60 Å inwards from a site of S, with 1 H at 1.02 Å and 3 Hf at 2.16 and 2.21 (×2) Å. One H lies 0.42 Å outwards and 0.05 Å sideways from a site of S, with 1 N at 1.02 Å. One H lies 1.27 Å beyond the sheet's outer plane of atoms, in line with a site of S along the normal, with 1 S at 1.34 Å."}]}, {"charge": -1, "method": "HSE06", "net_spin_μB": 0, "structure": "One N lies 0.55 Å inwards and 0.22 Å sideways from a site of S, with 1 H at 1.02 Å and 3 Hf at 2.14 (×2) and 2.22 Å. One H lies 0.46 Å outwards and 0.33 Å sideways from a site of S, with 1 N at 1.02 Å. One H lies 0.79 Å beyond the sheet's outer plane of atoms, with 1 Hf at 1.82 Å. The sheet bends by 0.1 Å across the cell.", "Bader_charges_e": ["N -1.62", "H +0.42", "H -0.44"], "one_electron_levels_in_the_gap_eV": {"HSE06": ["0.11: filled, 54% on S, 29% on H, 16% on Hf"], "r²SCAN+rVV10 with spin–orbit coupling": ["0.08 (×2): filled"]}, "charge_correction_eV": 0.46, "nearest_atoms": ["N 0.00 0.62 0.91", "H 0.00 0.73 1.92", "H 0.00 -1.35 2.31", "Hf 0.00 -1.56 0.50", "Hf -1.74 1.42 -0.06", "Hf 1.73 1.41 -0.06", "S -1.98 -2.82 1.59", "S 1.99 -2.82 1.59", "S 0.00 2.55 -1.57", "S -1.77 -0.74 -1.32", "S 1.77 -0.74 -1.33", "S 1.80 3.55 1.37", "S -1.80 3.55 1.38", "S 3.60 0.45 1.43", "S -3.60 0.45 1.43"]}], "lowest_neutral_shapes_of_the_search": [{"method": "r²SCAN+rVV10, roughly, in the small cell", "above_the_lowest_eV": 0.0, "net_spin_μB": 1, "structure": "One N lies 0.18 Å inwards and 0.44 Å sideways from a site of S, with 2 H at 1.02 Å and 2 Hf at 2.27 Å. From it, that site's other neighbours are 1 Hf at 3.24 Å. One H lies 0.24 Å outwards and 0.50 Å sideways from a site of S, with 1 N at 1.02 Å. One H lies 0.64 Å outwards and 1.04 Å sideways from a site of S, with 1 N at 1.02 Å."}, {"method": "r²SCAN+rVV10, roughly, in the small cell", "above_the_lowest_eV": 0.25, "net_spin_μB": 1, "structure": "One N lies 0.59 Å inwards from a site of S, with 1 H at 1.03 Å and 3 Hf at 2.19 Å. One H lies 0.43 Å outwards from a site of S, with 1 N at 1.03 Å. One H lies 1.41 Å beyond the sheet's outer plane of atoms, in line with a site of S along the normal, with 1 S at 1.36 Å."}, {"method": "r²SCAN+rVV10, roughly, in the small cell", "above_the_lowest_eV": 0.27, "net_spin_μB": 1, "structure": "One N lies 0.59 Å inwards from a site of S, with 1 H at 1.02 Å and 3 Hf at 2.17, 2.19 and 2.21 Å. One H lies 0.44 Å outwards and 0.07 Å sideways from a site of S, with 1 N at 1.02 Å. One H lies 1.29 Å beyond the sheet's outer plane of atoms, in line with a site of S along the normal, with 1 S at 1.35 Å."}, {"method": "r²SCAN+rVV10, roughly, in the small cell", "above_the_lowest_eV": 0.61, "net_spin_μB": 1, "structure": "One N lies 0.58 Å inwards from a site of S, with 1 H at 1.02 Å and 3 Hf at 2.19 Å. One H lies 0.45 Å outwards and 0.05 Å sideways from a site of S, with 1 N at 1.02 Å. One H lies 0.47 Å beyond the sheet's outer plane of atoms, with 1 S at 1.45 Å and 1 Hf at 2.13 Å."}], "run_times": ["r²SCAN+rVV10 single point in our DFT code (36 atoms): 14 s on 4 vCPUs (AMD EPYC).", "r²SCAN+rVV10 rough relaxations of the search, up to eight in turn, in our DFT code, 16 runs (38 atoms): 108 to 2,203 s each on 4 vCPUs (AMD EPYC 9755).", "relaxations with a learned potential, and not DFT (38 atoms): 10 s on one shared H100.", "r²SCAN+rVV10 single point in our DFT code, 5 runs (108 to 110 atoms): 45 to 271 s each on 16 vCPUs (AMD EPYC, AMD EPYC 9755, Intel Xeon 6975P-C).", "r²SCAN+rVV10 relaxation in our DFT code, 10 runs (110 atoms): 204 to 1,393 s each on 16 vCPUs (AMD EPYC 9755, Intel Xeon 6975P-C).", "HSE06 single point in our DFT code (108 atoms): 14 s on one H200.", "HSE06 relaxation in our DFT code, 6 runs (110 atoms): 16 to 62 s each on one H100.", "HSE06 search for a lower electronic state in our DFT code, 3 runs (110 atoms): 55 to 75 s each on one H100.", "r²SCAN+rVV10 search for a lower electronic state in our DFT code, 3 runs (110 atoms): 430 to 734 s each on 16 vCPUs (AMD EPYC 9755, Intel Xeon 6975P-C).", "screened hybrid single point in our DFT code (108 atoms): 819 s on 16 vCPUs (AMD EPYC).", "screened hybrid single point with a search for a lower electronic state in our DFT code, 3 runs (110 atoms): 67 to 230 s each on one H100.", "rev-vdW-DF2 single point in our DFT code (108 atoms): 36 s on 16 vCPUs (AMD EPYC).", "rev-vdW-DF2 relaxation with a search for a lower electronic state in our DFT code, 3 runs (110 atoms): 183 to 775 s each on 16 vCPUs (AMD EPYC 9755).", "r²SCAN+rVV10 spin–orbit single point in our DFT code (108 atoms): 107 s on 32 vCPUs (AMD EPYC).", "r²SCAN+rVV10 spin–orbit single point with a search for a lower electronic state in our DFT code, 3 runs (110 atoms): 27 to 65 s each on one H100."]}